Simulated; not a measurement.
{"formula": "Li2MnSiO4", "space_group": "Pmn2_1", "property": "magnetic ground state among collinear orders", "method": {"name": "r²SCAN+U (U = 1.7 eV on Mn)", "program": "dft", "known_error": "On oxides and halides with a U in our tests, it told rightly whether a magnet has a net moment or is an antiferromagnet in 158 of 184, missed measured ordered moments by 0.3 μB on average, and gave an order to 10 of 11 that really have none. Its competing phases and elements may have used one too. Put on one zero, their energies agreed within 0.13 meV per atom in nine of ten, but about one magnetic run in fifty ended in another state."}, "notes": ["The moments are spins alone, and a site's is that within a sphere whose radius is about 0.4 of its atom's shortest bond.", "A label such as O2 counts that element's sites, in the structure's order.", "In our tests on oxides of divalent Mn or Ni, the gap in r²SCAN with a U was mostly too narrow, by up to 1.8 eV."], "caution": "Some of these results are doubtful; see the notes after them.", "values": {"magnetic_order": "antiferromagnetic", "kind_of_order_is_decided_in_this_method": true, "net_moment_μB_per_formula_unit": 0.0, "site_moments_μB": {"Mn": [4.08, -4.08], "O2": [0.03, -0.03]}, "list_of_orders": [{"order": "the ground state's order (spins opposed in half of the Mn–Mn pairs at 4.41 Å, 2/3 at 5.34 Å and all at 6.31 Å)", "energy_meV_per_magnetic_atom": -5.2}, {"order": "spins opposed in half of the Mn–Mn pairs at 4.41 Å, 2/3 at 5.34 Å and none at 6.31 Å", "energy_meV_per_magnetic_atom": -4.9}, {"order": "spins opposed in half of the Mn–Mn pairs at 4.41 Å, 1/3 at 5.34 Å and all at 6.31 Å", "energy_meV_per_magnetic_atom": -4.8}, {"order": "spins opposed in half of the Mn–Mn pairs at 4.41 Å, 1/3 at 5.34 Å and none at 6.31 Å", "energy_meV_per_magnetic_atom": -4.5}, {"order": "spins opposed in all of the Mn–Mn pairs at 4.41 Å, 2/3 at 5.34 Å and none at 6.31 Å", "energy_meV_per_magnetic_atom": -1.8}, {"order": "parallel spins", "energy_meV_per_magnetic_atom": 0}]}, "structure": {"cell": {"a": 6.312, "b": 5.343, "c": 4.968}, "sites": [["Li", "4b", 0.2492, 0.1691, 0], ["Mn", "2a", 0, 0.3297, 0.4971], ["Si", "2a", 0, 0.6793, 0.0071], ["O", "2a", 0, 0.3839, 0.913], ["O", "2a", 0, 0.6875, 0.3365], ["O", "4b", 0.2118, 0.8212, 0.8932]], "relaxed_in": "r²SCAN+U (U = 1.7 eV on Mn)", "starting_structure": "a measured one from the Crystallography Open Database"}, "measured": ["The measured magnetic order is antiferromagnetic, from the magnetic susceptibility, on a powder, at low temperature (Belharouak et al., Journal of Physical Chemistry C, 2009).", "A real order can be non-collinear, or repeat over a longer distance than any of the few arrangements that are calculated."], "ground_state": {"method": "r²SCAN+U", "program": "dft", "energy_above_hull_meV_per_atom": 0}, "notes_on_the_results": {"notes": ["By their coarse meshes of k-points, the list's energies can be several meV off.", "Spins are opposed in half of the Mn–Mn pairs at 4.41 Å and in all at 4.97 Å. The spins form (111) layers 1.1 to 2.1 Å apart, two up and two down.", "This is the lowest state found from ten collinear starts. The list's distances and energies, per Mn, are from rougher runs with fewer k-points, on the structure relaxed from parallel spins. With the full k-points, and relaxed only where that promised a gain, this state lies 5.2 meV per Mn below parallel spins. Relaxing this order promised next to no gain, so its structure is the one to which the parallel start relaxed. The list leaves out further states, from −2.0 up."]}}